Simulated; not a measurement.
{"formula": "Zr5RhCu4", "space_group": "P4/mmm", "property": "plasma frequency and Fermi velocity", "method": {"name": "r²SCAN", "program": "The DFT code and BoltzTraP2 26.3.1", "known_error": "In our tests on 28 metals, its plasma frequencies missed the measured ones by 13% in the median and were mostly too high, most of all in the magnets Fe and FeSn, at 1.7 and 2.6 times the measured."}, "notes": ["BoltzTraP2 interpolated the bands from 2958 irreducible k-points. The sums over the Fermi surface are at 300 K, without spin–orbit coupling. The plasma frequency is Drude's, unscreened. All electrons are taken to have one mean free path λ, which isn't calculated. Correlations that make electrons heavier are left out.", "These are the figures of the magnetic order that is given, and can change much with that order.", "The remaining notes are on the crystal's structure and ground state.", "r²SCAN can give a metal moments that are too large, or that the real one lacks, and can choose the wrong order."], "caution": "The crystal's structure or ground state is in some doubt; see the notes after the results.", "values": {"plasma_frequency_eV": 3.33, "rms_fermi_velocity_1e5_m_per_s": 3.33, "resistivity_times_mean_free_path_1e-16_ohm_m2": 16.2, "lowest_plasma_frequency_eV": 1.29, "highest_plasma_frequency_eV": 3.98, "resistivity_times_mean_free_path_along_best_axis_1e-16_ohm_m2": 11.5, "resistivity_times_mean_free_path_along_worst_axis_1e-16_ohm_m2": 94.5}, "structure": {"cell": {"a": 3.292, "c": 16.06}, "sites": [["Zr", "1a", 0, 0, 0], ["Zr", "2g", 0, 0, 0.2007], ["Zr", "2g", 0, 0, 0.3998], ["Rh", "1d", 0.5, 0.5, 0.5], ["Cu", "2h", 0.5, 0.5, 0.0991], ["Cu", "2h", 0.5, 0.5, 0.3015]], "relaxed_in": "r²SCAN", "starting_structure": "a calculated one from the Alexandria database"}, "ground_state": {"method": "r²SCAN", "program": "dft", "energy_above_hull_meV_per_atom": 59, "magnetic_order": "antiferromagnetic", "kind_of_order_is_decided_in_this_method": false}, "notes_on_the_results": {"notes": ["The plasma frequency is 3.98 eV in the ab plane and 1.29 along c, with a root mean square of 3.33. On their own k-mesh, these sums have 0.67 states per eV and atom at the Fermi level.", "The resistivity times λ is 11.5 × 10⁻¹⁶ Ω m² in the ab plane and 94.5 along c, with a harmonic mean of 16.2.", "The remaining notes are on the crystal's structure and ground state.", "The magnetic order is undecided, since the lowest states are too close to rank with confidence."]}, "run_times": {"this_property": ["r²SCAN single point with band energies, 31 runs (20 atoms, 242 k-points, spin-polarised): from 46 s (bands at 36 k-points) to 2.1 min (bands at 247 k-points) on 16 vCPUs (AMD EPYC), summing to 48 min.", "BoltzTraP2, band interpolation and Boltzmann transport, 6 runs (20 atoms): from 4 s (32 bands, 36 irreducible k-points) to 81 s (36 bands, 2,958 irreducible k-points) on 4 vCPUs (Intel Xeon), summing to 2.1 min.", "Together these used 13 vCPU-hours."]}}